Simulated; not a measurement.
{"formula": "SbAs", "space_group": "R3m", "property": "the band gap in LAK, TASK, mTASK or HLE17, semilocal stand-ins for a hybrid", "method": {"name": "a meta-GGA made for gaps, starting from the crystal as relaxed in r²SCAN+rVV10", "program": "VASP 6.6.1", "settings": {"functional": "mTASK"}, "run_in": "mTASK", "in_general": "Each meta-GGA is self-consistent on the ground state's structure and magnetic order, without spin–orbit coupling. Against measured gaps, our mean signed errors for s–p semiconductors and for insulators over 4.5 eV were: TASK +0.1 and −0.5 eV, mTASK +0.4 and +0.5, LAK −0.2 and −2.4, HLE17 −0.3 and −1.7, and r²SCAN −0.6 and −2.5. All were low for oxides with empty d shells, and TASK averaged −0.7 in oxides and fluorides. VASP gives the levels, and our own scripts find the band edges. Any check in GPAW calls Libxc through a wrapper of our own for LAK and HLE17, and makes some of its PAW files afresh.", "caveats": ["SbAs is usually described with Sb and As sharing the one site of arsenic's structure. This is an ordered model of it, in R3m."]}, "values": {"band_gap_in_mTASK_in_eV": 0, "excess_of_the_least_direct_gap_over_the_band_gap_in_mTASK_in_eV": null}, "structure": {"cell": {"a": 4.056, "c": 10.891}, "sites": [["Sb", "3a", 0, 0, 0.232], ["As", "3a", 0, 0, 0.771]], "relaxed_in": "r²SCAN+rVV10", "starting_structure": "a guess, made by ordering Sb and As on the sites of arsenic's structure, in the cell of an entry of the Crystallography Open Database"}, "notes_on_the_results": {"notes": ["Band gap in mTASK, by VASP, on the structure that r²SCAN+rVV10 gave: none, as the valence and conduction bands overlap, by at least 0.49 eV. The valence bands' top is at a point near k = (0.16, 0, 0.8), and the conduction bands' bottom at the zone-boundary point k = (0.5, 0, 0.5). Here k is in the reciprocal axes of the conventional cell.", "Band gap in r²SCAN+rVV10 itself, by our DFT code in the ground state: none, as the valence and conduction bands overlap, by at least 0.56 eV. The valence bands' top is at a point near k = (0.17, 0.01, 0.75), and the conduction bands' bottom at a point near k = (0.49, 0.02, 0.5)."]}, "run_times": {"this_calculation": ["VASP, mTASK ground state and band-edge search (2 atoms, 432 k-points): 2.0 min on 16 vCPUs (AMD EPYC)."]}}